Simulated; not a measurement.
{"formula": "YMnCuGe2", "space_group": "I-4m2", "property": "Bader charges", "method": {"name": "r²SCAN, with Bader's analysis of the density", "program": "our DFT code", "known_error": "In our tests on over 100 crystals, our DFT code's and VASP's mean charges of an element differed by 0.01 e in the median, and by about 0.3 e at most, in perchlorates, where our DFT code's match a calculation with all the electrons."}, "notes": ["A Bader charge is not an oxidation state: in a salt it's usually smaller, and in an alloy it also counts how the atoms share the space.", "Our own script averages the atoms' charges, and gives any maximum of the density on a bond between two like atoms of a non-metal or metalloid to those atoms.", "Electrons between the atoms, as in an electride, count as an atom's unless the density has a maximum there.", "The remaining notes are on the crystal's structure and ground state.", "r²SCAN can give a metal moments that are too large, or that the real one lacks, and can choose the wrong order."], "structure": {"cell": {"a": 4.053, "c": 10.621}, "sites": [["Y", "2a", 0, 0, 0], ["Mn", "2c", 0, 0.5, 0.25], ["Cu", "2d", 0, 0.5, 0.75], ["Ge", "4e", 0, 0, 0.3829]], "relaxed_in": "r²SCAN", "starting_structure": "a calculated one from the Alexandria database"}, "values": {"mean_charges_e": {"Y": 1.7, "Mn": 0.48, "Cu": -0.22, "Ge": -0.98}, "mean_basin_volumes_Å3": {"Y": 16.0, "Mn": 13.5, "Cu": 14.8, "Ge": 21.4}}, "ground_state": {"method": "r²SCAN", "program": "our DFT code", "energy_above_hull_meV_per_atom": 16, "magnetic_order": "ferromagnetic"}, "run_times": {"this_property": ["Our DFT code, r²SCAN single point with Bader charges (5 atoms, 972 k-points, spin-polarised): 71 s on 4 vCPUs (AMD EPYC)."]}}